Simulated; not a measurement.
{"subject": "A step of wet etching: the Si–H bond of Si–H on the dimer of a nine-atom cage cut from Si(100) and capped with H, attacked in water by F⁻ with NH₄⁺, with 3 further water molecules", "context": "The cluster is a free molecule that stands for one site of silicon, with no lattice to hold it. The etchant is met in ammonium fluoride. Clusters and etchants are crossed systematically, so this needn't be a workable etch, and one step's rate isn't a film's etch rate.", "cluster_smiles": "[SiH2]1[SiH]2[SiH2][SiH]3[SiH2][SiH]1[SiH2][Si:1]3([H:2])[SiH2]2", "etchant_smiles": "[F-:3].[NH4+]", "numbered_atoms": "1 is the centre, 2 leaves it, and 3 or an atom like it attacks. Protons on N, O, S and halogens are free to move, so the names are of the starting forms.", "total_charge": 0, "method": {"search": "A learned potential (OrbMol-v2), with a correction for the solvent that we fitted to DFT, searched at random for the complexes, intermediates and saddles, with protons passing directly or by way of the other molecules. It kept only paths on which the named etchant breaks the named bond, though a water may bind the centre too, and which leave the cluster's other bonds whole. So an attack by another of the molecules, on another bond or on a capping group may be faster. Most of that search ran on a quicker network that we taught to copy the potential, which then refined the lowest. All structures are closed shells, so no path by way of radicals, or of the solid's own electrons and holes, was searched.", "structures_and_vibrations": "B3LYP-D4 in PySCF, in a C-PCM continuum of water with SMD's radii (but at least 2 Å for metals), then converged the lowest candidates, followed each saddle downhill to both its ends by relaxations in short steps, and gave the vibrations, by differences of its forces. Its basis is def2-SVP on H to F, and def2-TZVP on heavier atoms without the main groups' f functions, with diffuse functions on N, chalcogens and halogens. Every structure, vibration and energy here is from DFT or beyond. ", "energies": "Final energies are single points by PySCF, in the def2-TZVPD basis with density fitting, in SMD's continuum of water at 25 °C, with SMD18's radii for Br and I and at least 2 Å for each metal. Elements past Kr have def2's scalar-relativistic core potentials, and there is no other relativity, no spin–orbit coupling and no counterpoise correction. The second continuum is C-PCM, with 1.2 times the van der Waals radii (1.32 Å for H, and at least 2.4 Å for metals) and no surface tensions. The values in a vacuum are on the same structures. There most ions with two or more negative charges don't bind their last electrons, which only the basis holds in. CCSD(T) is a composite estimate of its basis limit in a vacuum, with ωB97M-V's solvation energy added: Hartree–Fock in quadruple zeta, MP2's correlation extrapolated from triple and quadruple zeta (both by PySCF), and Psi4's DLPNO-CCSD(T) less its local MP2 in triple zeta, with its normal cut-offs, but for a tight one on pairs and looser ones on triples. The bases are jun-cc-pV(n+d)Z for H, B to F and Al to Cl, cc-pwCVnZ for the d block, and aug-cc-pwCVnZ less its highest diffuse shell for the heavier p block, with core potentials from Cu on. The d block's outer cores and the heavier p block's d shells are correlated, and other cores are frozen. On 14 small reactions of ours, the local approximation was 0.014 eV (0.6% of their mean size) from canonical CCSD(T) on average, and at most 0.04 eV (3%), and bound every complex a little too weakly.", "charges_and_bond_orders": "Charges, Wiberg's bond orders (both in intrinsic atomic orbitals) and frontier levels are ωB97M-V's in SMD. Atoms are numbered by their lines in that point's own structure, and angles are in degrees.", "free_energies": "A free energy adds to each method's energy the zero-point and thermal terms of a rigid rotor and harmonic oscillator, with Grimme's free-rotor entropy for soft modes, at 1 mol/L. Each state is the lowest arrangement that was found for it, with no symmetry number or entropy of conformers, so values are for one bond. Changes of conformer and of hydrogen bonds, the moves of protons away from an intermediate's centre or within the reactants' and products' complexes, and a metal's uptake of water are all taken to be fast.", "barriers_and_rates": "The barrier is the largest rise in free energy along the path, from the separate reactants, their complex, or any intermediate that is reached before that rise's top. B3LYP-D4, with estimated thermal terms, judges which minima off the path are so reached. But where such a minimum seemed deep enough to raise the barrier, and its way in lay within about 30 kJ/mol of that top, ωB97M-V at 25 °C settles it for all methods. Every method's barrier is along the path that is lowest by ωB97M-V, which needn't be its own lowest. Rates are Eyring's, with no tunnelling or recrossing. The continuum is that of pure water at 25 °C at every temperature, which is a rough stand-in for a hot or concentrated bath, and its own entropy is counted in the energy. Bringing molecules together costs a gas's entropy here, so a barrier from the separate reactants probably grows too fast with temperature, by roughly 15 kJ/mol in 100 K, and these rates give no reliable activation energy."}, "known_errors": "These calculations missed their check against measurements, in every method. On 31 measured rates of molecules in water, ωB97M-V's barriers are 13 kJ/mol (17%) off on average, which is over a hundredfold in rate. It orders 49 of 53 clearly different pairs of molecules' rates rightly, but its differences are about as far off as the measured ones are large. Against 19 etch rates of Si, Ge and their compounds, each taken as one site's barrier, it's 27 kJ/mol (30%) off, and orders only 16 of 21 clear pairs rightly, so it doesn't predict selectivities. Its 22 activation energies are 30 kJ/mol (51%) too low on average. No molecule tested an oxidation, fluoride's attack on Si, or any bond of Si or Ge but Si–O, and nothing tested HfO₂, ZrO₂, a low-k film or any III–V compound but AlN. For Si–Si and Si–H bonds, ωB97M-V's barriers are 4 kJ/mol (5%) off on average against five etch rates of silicon, in baths with no oxidant. In our own tests, three new searches in place of the one, with an earlier and less thorough way of following them up, moved 102 barriers by 4 kJ/mol (6%) on average, 13 of them by over 10, and by at most 26. Converging and vibrating the structures again in a triple-zeta basis on every atom moved 21 smaller cases' barriers by 1.2 kJ/mol (1.4%) on average, and by at most 4. The forces leave out the grid's response. Adding it, on a finer grid, moved 34 structures' free energies by 0.3 kJ/mol on average (0.4% of a typical barrier), and by at most 3.", "separate_reactants": {"about": "The zero of every level is the cluster alone at 1 mol/L, and the etchant together with its waters at 1 mol/L, each in the continuum. That leaves out the coming together of F⁻ and NH₄⁺ from a dilute bath, whose free energy is −6 kJ/mol by ωB97M-V at 1 mol/L, from three waters round each. The etchant's waters are arranged as in a further search, for forms with fewer hydrogen bonds, whose softer vibrations lower the free energy. ", "cluster": {"centre": "Si8", "centre's_charge": 0.04, "centre's_neighbours": [{"atoms": "Si8–H21", "group": "H, which leaves", "length_ang": 1.489, "bond_order": 0.96, "charge": -0.08}, {"atoms": "Si8–Si4", "group": "SiH(Si)(Si)", "length_ang": 2.376, "bond_order": 0.98, "charge": 0.05, "angle_from_the_leaving_atom": 114}, {"atoms": "Si8–Si7", "group": "SiH₂(Si)", "length_ang": 2.353, "bond_order": 0.99, "charge": 0.24, "angle_from_the_leaving_atom": 114}, {"atoms": "Si8–Si9", "group": "SiH₂(Si)", "length_ang": 2.353, "bond_order": 0.99, "charge": 0.24, "angle_from_the_leaving_atom": 114}], "highest_filled_eV": -8.945, "lowest_empty_eV": 0.28}, "etchant_with_its_waters": {"molecules": "F⁻ + NH₄⁺ + 3 H₂O", "highest_filled_eV": -11.274, "imaginary_modes_counted_as_real_per_cm": ["50i", "33i", "23i", "15i"]}}, "mechanism": "associative: the centre takes a new group, and the bond breaks afterwards", "lowest_path_found": [{"point": "the reactants' complex", "molecules": "Si₉H₁₄ + F⁻ + NH₄⁺ + 3 H₂O", "free_energy_at_25_C_kJ_per_mol": {"ωB97M-V": 39.9, "PBE0-D3(BJ)": 35.0, "r²SCAN-D4": 38.4, "LC-ωPBE-D3(BJ)": 38.5, "ωB97M-V in C-PCM": 43.8}, "energy_without_thermal_terms_by_ωB97M-V_kJ_per_mol": -31.2, "centre": "Si8", "centre's_charge": 0.04, "centre's_neighbours": [{"atoms": "Si8–H9", "group": "H, which leaves", "length_ang": 1.487, "bond_order": 0.96, "charge": -0.08}, {"atoms": "Si8–Si4", "group": "SiH(Si)(Si)", "length_ang": 2.374, "bond_order": 0.98, "charge": 0.04, "angle_from_the_leaving_atom": 114}, {"atoms": "Si8–Si7", "group": "SiH₂(Si)", "length_ang": 2.351, "bond_order": 0.99, "charge": 0.24, "angle_from_the_leaving_atom": 114}, {"atoms": "Si8–Si10", "group": "SiH₂(Si)", "length_ang": 2.353, "bond_order": 0.99, "charge": 0.24, "angle_from_the_leaving_atom": 113}]}, {"point": "saddle 1", "what": "Between the two ends of its descents, Si8–F11 forms.", "unstable_mode_per_cm": "93i", "that_mode_mostly_changes": ["Si8–F11"], "free_energy_at_25_C_kJ_per_mol": {"ωB97M-V": 77.3, "PBE0-D3(BJ)": 81.3, "r²SCAN-D4": 82.4, "LC-ωPBE-D3(BJ)": 85.3, "ωB97M-V in C-PCM": 73.9}, "energy_without_thermal_terms_by_ωB97M-V_kJ_per_mol": 13.0, "centre": "Si8", "centre's_charge": 0.26, "centre's_neighbours": [{"atoms": "Si8–H9", "group": "H, which leaves", "length_ang": 1.485, "bond_order": 0.93, "charge": -0.11}, {"atoms": "Si8–Si4", "group": "SiH(Si)(Si)", "length_ang": 2.363, "bond_order": 0.96, "charge": 0.06, "angle_from_the_leaving_atom": 122}, {"atoms": "Si8–Si7", "group": "SiH₂(Si)", "length_ang": 2.345, "bond_order": 0.97, "charge": 0.23, "angle_from_the_leaving_atom": 122}, {"atoms": "Si8–Si10", "group": "SiH₂(Si)", "length_ang": 2.417, "bond_order": 0.88, "charge": 0.12, "angle_from_the_leaving_atom": 100}, {"atoms": "Si8–F11", "group": "F", "length_ang": 2.196, "bond_order": 0.14, "charge": -0.72, "hydrogen_bonds_accepted": 1, "angle_from_the_leaving_atom": 81}]}, {"point": "intermediate 1", "what": "an adduct", "molecules": "Si₉H₁₄F⁻ + NH₄⁺ + 3 H₂O", "free_energy_at_25_C_kJ_per_mol": {"ωB97M-V": 67.8, "PBE0-D3(BJ)": 72.1, "r²SCAN-D4": 72.0, "LC-ωPBE-D3(BJ)": 79.8, "ωB97M-V in C-PCM": 62.2}, "energy_without_thermal_terms_by_ωB97M-V_kJ_per_mol": -2.8, "centre": "Si8", "centre's_charge": 0.34, "centre's_neighbours": [{"atoms": "Si8–H9", "group": "H, which leaves", "length_ang": 1.491, "bond_order": 0.91, "charge": -0.13}, {"atoms": "Si8–Si4", "group": "SiH(Si)(Si)", "length_ang": 2.372, "bond_order": 0.94, "charge": 0.04, "angle_from_the_leaving_atom": 125}, {"atoms": "Si8–Si7", "group": "SiH₂(Si)", "length_ang": 2.352, "bond_order": 0.96, "charge": 0.2, "angle_from_the_leaving_atom": 124}, {"atoms": "Si8–Si10", "group": "SiH₂(Si)", "length_ang": 2.46, "bond_order": 0.82, "charge": 0.08, "angle_from_the_leaving_atom": 94}, {"atoms": "Si8–F11", "group": "F", "length_ang": 1.978, "bond_order": 0.23, "charge": -0.69, "hydrogen_bonds_accepted": 1, "angle_from_the_leaving_atom": 85}]}, {"point": "saddle 2", "what": "Between the two ends of its descents, Si8–H9 breaks and H32 moves from N12 to H9.", "unstable_mode_per_cm": "1025i", "that_mode_mostly_changes": ["H9–H32", "N12–H32"], "free_energy_at_25_C_kJ_per_mol": {"ωB97M-V": 133.2, "PBE0-D3(BJ)": 125.2, "r²SCAN-D4": 121.8, "LC-ωPBE-D3(BJ)": 139.6, "ωB97M-V in C-PCM": 126.8}, "energy_without_thermal_terms_by_ωB97M-V_kJ_per_mol": 81.9, "centre": "Si8", "centre's_charge": 0.6, "centre's_neighbours": [{"atoms": "Si8–H9", "group": "H, which leaves", "length_ang": 2.521, "bond_order": 0.07, "charge": -0.38}, {"atoms": "Si8–Si4", "group": "SiH(Si)(Si)", "length_ang": 2.361, "bond_order": 0.95, "charge": 0.02, "angle_from_the_leaving_atom": 70}, {"atoms": "Si8–Si7", "group": "SiH₂(Si)", "length_ang": 2.346, "bond_order": 0.96, "charge": 0.2, "angle_from_the_leaving_atom": 71}, {"atoms": "Si8–Si10", "group": "SiH₂(Si)", "length_ang": 2.365, "bond_order": 0.92, "charge": 0.17, "angle_from_the_leaving_atom": 170}, {"atoms": "Si8–F11", "group": "F", "length_ang": 1.649, "bond_order": 0.59, "charge": -0.59, "hydrogen_bonds_accepted": 0, "angle_from_the_leaving_atom": 81}], "other_changing_bonds": [{"atoms": "H9–H32", "length_ang": 1.109, "bond_order": 0.38}, {"atoms": "N12–H32", "length_ang": 1.233, "bond_order": 0.5}]}, {"point": "the products' complex", "molecules": "Si₉H₁₄OF⁻ + NH₄⁺ + H₂ + 2 H₂O", "free_energy_at_25_C_kJ_per_mol": {"ωB97M-V": 3.3, "PBE0-D3(BJ)": 14.6, "r²SCAN-D4": 2.6, "LC-ωPBE-D3(BJ)": 18.5, "ωB97M-V in C-PCM": -5.6}, "energy_without_thermal_terms_by_ωB97M-V_kJ_per_mol": -50.6, "centre": "Si8", "centre's_charge": 0.8, "centre's_neighbours": [{"atoms": "Si8–H9", "group": "H₂, which leaves", "length_ang": 4.315, "bond_order": 0, "charge": 0.0}, {"atoms": "Si8–Si4", "group": "SiH(Si)(Si)", "length_ang": 2.391, "bond_order": 0.88, "charge": -0.03}, {"atoms": "Si8–Si7", "group": "SiH₂(Si)", "length_ang": 2.366, "bond_order": 0.91, "charge": 0.17}, {"atoms": "Si8–Si10", "group": "SiH₂(Si)", "length_ang": 2.467, "bond_order": 0.79, "charge": 0.06}, {"atoms": "Si8–F11", "group": "F", "length_ang": 1.858, "bond_order": 0.33, "charge": -0.65, "hydrogen_bonds_accepted": 1}, {"atoms": "Si8–O15", "group": "OH", "length_ang": 1.713, "bond_order": 0.67, "charge": -0.86, "hydrogen_bonds_accepted": 1}]}], "barrier": {"at_25_C_kJ_per_mol": {"ωB97M-V": 133.2, "PBE0-D3(BJ)": 125.2, "r²SCAN-D4": 121.8, "LC-ωPBE-D3(BJ)": 139.6, "ωB97M-V in C-PCM": 126.8}, "range_over_the_methods_kJ_per_mol": 17.8, "that_range_as_percent_of_ωB97M-V's_barrier": 13, "by_ωB97M-V_it_runs": "from the separate reactants to saddle 2", "its_parts_by_ωB97M-V_kJ_per_mol": {"energy_in_a_vacuum": -23.7, "the_continuum": 105.6, "zero_point_energy": -9.2, "thermal_enthalpy": -1.8, "minus_T_times_entropy": 62.2}, "the_same_rise_by_the_structures'_B3LYP-D4_kJ_per_mol": 150.2}, "rates": [{"celsius": 25, "barrier_by_ωB97M-V_kJ_per_mol": 133.2, "log10_of_the_rate_per_second_with_1_mol_per_L_of_etchant_with_its_parts_together": {"ωB97M-V": -10.5, "PBE0-D3(BJ)": -9.1, "r²SCAN-D4": -8.5, "LC-ωPBE-D3(BJ)": -11.7, "ωB97M-V in C-PCM": -9.4}}, {"celsius": 80, "barrier_by_ωB97M-V_kJ_per_mol": 144.3, "log10_of_the_rate_per_second_with_1_mol_per_L_of_etchant_with_its_parts_together": {"ωB97M-V": -8.5, "PBE0-D3(BJ)": -7.3, "r²SCAN-D4": -6.8, "LC-ωPBE-D3(BJ)": -9.4, "ωB97M-V in C-PCM": -7.5}}], "another_path": {"mechanism": "direct: no adduct of the new group was found to lie on the path", "points": ["the reactants' complex", {"point": "saddle 3", "what": "Between the two ends of its descents, Si8–F11 forms, Si8–H9 breaks and H30 moves from N12 to H9.", "unstable_mode_per_cm": "959i", "that_mode_mostly_changes": ["N12–H30", "H9–H30"], "free_energy_at_25_C_kJ_per_mol": {"ωB97M-V": 140.8, "PBE0-D3(BJ)": 128.3, "r²SCAN-D4": 121.4, "LC-ωPBE-D3(BJ)": 149.6, "ωB97M-V in C-PCM": 138.3}, "energy_without_thermal_terms_by_ωB97M-V_kJ_per_mol": 87.2, "centre": "Si8", "centre's_charge": 0.57, "centre's_neighbours": [{"atoms": "Si8–H9", "group": "H₂, which leaves", "length_ang": 1.936, "bond_order": 0.24, "charge": -0.28}, {"atoms": "Si8–Si4", "group": "SiH(Si)(Si)", "length_ang": 2.365, "bond_order": 0.93, "charge": 0.03, "angle_from_the_leaving_atom": 77}, {"atoms": "Si8–Si7", "group": "SiH₂(Si)", "length_ang": 2.402, "bond_order": 0.85, "charge": 0.14, "angle_from_the_leaving_atom": 177}, {"atoms": "Si8–Si10", "group": "SiH₂(Si)", "length_ang": 2.352, "bond_order": 0.95, "charge": 0.2, "angle_from_the_leaving_atom": 83}, {"atoms": "Si8–F11", "group": "F", "length_ang": 1.675, "bond_order": 0.54, "charge": -0.58, "hydrogen_bonds_accepted": 1, "angle_from_the_leaving_atom": 81}], "other_changing_bonds": [{"atoms": "H9–H30", "length_ang": 0.994, "bond_order": 0.46}, {"atoms": "N12–H30", "length_ang": 1.358, "bond_order": 0.4}]}, "the products' complex"], "barrier_at_25_C_kJ_per_mol": {"ωB97M-V": 140.8, "PBE0-D3(BJ)": 128.3, "r²SCAN-D4": 121.4, "LC-ωPBE-D3(BJ)": 149.6, "ωB97M-V in C-PCM": 138.3}}, "net_reaction": {"about": "That bond's reaction with the neutral reagent, between separate molecules in the continuum with no explicit water, each at 1 mol/L but for water, which is pure. Against eight measured equilibria, ωB97M-V's net reactions are 28 kJ/mol (109%) too favourable for the four in which HF replaces a borate's OH, and 6 (47%) off on average for the rest. Against the NBS tables (Wagman et al., J. Phys. Chem. Ref. Data 11, Suppl. 2, 1982), ωB97M-V in SMD hydrates a lone HF 14 kJ/mol (43%) too weakly, and a water 4 kJ/mol (16%) too strongly, which by itself makes the side with HF too high.", "smiles": "F + [SiH2]1[SiH]2[SiH2][SiH]3[SiH2][SiH]1[SiH2][SiH]3[SiH2]2 >> F[Si]12[SiH2][SiH]3[SiH2][SiH]([SiH2][SiH]1[SiH2]3)[SiH2]2 + [H][H]", "free_energy_at_25_C_kJ_per_mol": {"ωB97M-V": -67.8, "PBE0-D3(BJ)": -58.8, "r²SCAN-D4": -73.8, "LC-ωPBE-D3(BJ)": -62.0, "CCSD(T)": -63.7, "ωB97M-V in C-PCM": -72.3}, "energy_without_thermal_terms_by_ωB97M-V_kJ_per_mol": -63.1}, "other_saddles_or_held_points": {"about": "These are the structures' own B3LYP-D4 energies, with no thermal terms, above the reactants' complex. None is on the paths above.", "list": [{"between": ["the reactants' complex", "an adduct"], "is_a_saddle": true, "energy_kJ_per_mol": 80.7, "changing_bonds_ang": ["Si–O 2.05", "F–H 1.17", "O–H 1.17", "O–H 1.08", "O–H 1.41"]}, {"between": ["intermediate 1", "an intermediate with the bond broken and a new group on the centre"], "is_a_saddle": false, "energy_kJ_per_mol": 122.1, "changing_bonds_ang": ["Si–H 3.02"]}, {"between": ["the products' complex", "an intermediate with the bond broken and a new group on the centre"], "is_a_saddle": true, "energy_kJ_per_mol": 128.6, "changing_bonds_ang": ["H–H 1.04", "N–H 1.08", "O–H 1.22"]}, {"between": ["an adduct", "a side reaction's product"], "is_a_saddle": true, "energy_kJ_per_mol": 147.1, "changing_bonds_ang": ["Si–H 2.33", "F–H 1.03", "O–H 1.37"]}]}, "starts_in_the_search": 9048, "series": ["Si–H on cages cut from silicon, in which what changes is the site", "Si–H on the dimer of a nine-atom cage cut from Si(100) and capped with H with each etchant"], "structures_ang": {"the separate cluster": ["Si 0.179 0.973 -2.211", "Si -1.474 -0.580 -1.582", "Si -2.588 0.202 0.332", "Si -0.836 0.200 1.903", "Si 0.384 2.157 1.434", "Si 1.636 1.467 -0.430", "Si 2.528 -0.532 0.420", "Si 0.584 -1.581 1.232", "Si -0.446 -2.489 -0.679", "H 0.963 0.425 -3.353", "H -0.476 2.228 -2.677", "H -2.379 -0.870 -2.729", "H -3.673 -0.747 0.709", "H -3.185 1.555 0.165", "H -1.294 0.101 3.315", "H 1.299 2.521 2.551", "H -0.507 3.316 1.160", "H 2.668 2.452 -0.860", "H 3.221 -1.360 -0.605", "H 3.495 -0.233 1.513", "H 0.843 -2.577 2.307", "H 0.540 -3.127 -1.593", "H -1.480 -3.500 -0.323"], "the reactants' complex": ["Si 0.654 -2.002 3.696", "Si -1.480 -2.480 2.827", "Si -1.260 -3.396 0.676", "Si -0.296 -1.592 -0.486", "Si 1.977 -1.652 0.117", "Si 1.901 -0.641 2.236", "Si 0.675 1.291 1.704", "Si -1.159 0.350 0.574", "H -1.849 1.280 -0.360", "Si -2.557 -0.465 2.283", "F 0.127 3.210 -2.085", "N -0.976 1.316 -3.492", "O -0.973 4.368 -0.030", "O 1.509 -0.044 -3.810", "O 2.375 1.925 -2.125", "H 1.390 -3.276 3.933", "H 0.509 -1.316 5.011", "H -2.247 -3.339 3.772", "H -0.403 -4.612 0.629", "H -2.603 -3.749 0.137", "H -0.536 -1.628 -1.954", "H 2.507 -3.043 0.140", "H 2.823 -0.844 -0.804", "H 3.246 -0.359 2.813", "H 1.494 2.165 0.821", "H 0.254 2.080 2.892", "H -2.655 0.486 3.422", "H -3.933 -0.744 1.785", "H -0.606 2.130 -2.905", "H -1.707 0.812 -2.981", "H -0.174 0.676 -3.684", "H -1.364 1.660 -4.376", "H -0.565 3.899 -0.809", "H -1.690 3.786 0.261", "H 1.908 0.590 -3.160", "H 1.584 -0.916 -3.396", "H 1.529 2.452 -2.046", "H 2.571 1.620 -1.227"], "saddle 1": ["Si -0.106 2.503 2.400", "Si 0.083 1.061 4.249", "Si 2.209 0.064 4.205", "Si 2.033 -1.229 2.246", "Si 2.370 0.338 0.525", "Si 0.253 1.340 0.387", "Si -1.240 -0.478 0.381", "Si -0.212 -1.899 1.938", "H -0.640 -3.310 2.120", "Si -1.186 -0.888 3.905", "F 0.721 -2.766 0.149", "N -1.335 1.021 -3.469", "O -1.888 2.188 -5.999", "O -0.751 -1.671 -3.853", "O 1.329 -2.399 -2.294", "H -1.468 3.113 2.377", "H 0.868 3.626 2.522", "H -0.187 1.823 5.504", "H 2.391 -0.771 5.428", "H 3.343 1.030 4.154", "H 3.017 -2.347 2.198", "H 2.761 -0.288 -0.769", "H 3.425 1.334 0.869", "H 0.097 2.260 -0.779", "H -2.580 -0.005 0.837", "H -1.418 -1.032 -0.987", "H -2.646 -0.570 3.824", "H -1.027 -1.701 5.155", "H -1.119 -0.004 -3.584", "H -2.137 1.132 -2.839", "H -1.557 1.447 -4.397", "H -0.527 1.499 -3.056", "H -2.828 2.385 -6.139", "H -1.653 1.596 -6.732", "H -0.001 -1.949 -3.260", "H -1.500 -2.227 -3.588", "H 1.093 -2.513 -1.321", "H 2.013 -1.713 -2.307"], "intermediate 1": ["Si 1.371 -3.699 -0.827", "Si -0.947 -3.841 -1.182", "Si -1.430 -2.894 -3.274", "Si -0.894 -0.640 -2.874", "Si 1.456 -0.582 -3.001", "Si 2.074 -1.457 -0.912", "Si 0.757 -0.194 0.577", "Si -1.266 -0.031 -0.612", "H -2.476 0.680 -0.109", "Si -2.044 -2.239 0.141", "F -0.688 1.761 -1.215", "N -0.705 3.467 0.853", "O 0.926 1.965 3.960", "O 1.959 3.646 1.981", "O -1.653 1.882 3.028", "H 1.713 -4.270 0.509", "H 2.116 -4.504 -1.839", "H -1.387 -5.264 -1.073", "H -0.654 -3.459 -4.414", "H -2.877 -3.081 -3.590", "H -1.512 0.288 -3.865", "H 1.967 0.811 -3.150", "H 2.002 -1.379 -4.137", "H 3.539 -1.369 -0.642", "H 0.626 -0.908 1.880", "H 1.442 1.100 0.857", "H -1.867 -2.568 1.594", "H -3.508 -2.468 -0.114", "H -0.692 2.875 -0.016", "H -1.179 2.932 1.614", "H -1.202 4.345 0.677", "H 0.265 3.666 1.161", "H 1.349 2.586 3.324", "H 1.019 2.386 4.828", "H 2.393 4.476 2.236", "H 2.614 3.173 1.443", "H -1.860 0.975 2.755", "H -0.748 1.834 3.426"], "saddle 2": ["Si 1.815 -2.385 2.789", "Si -0.345 -2.021 3.663", "Si -0.830 0.278 3.585", "Si -0.758 0.604 1.252", "Si 1.523 0.752 0.727", "Si 2.078 -1.523 0.608", "Si 0.368 -2.557 -0.621", "Si -1.470 -1.447 0.324", "H -0.467 0.020 -1.464", "Si -2.028 -2.781 2.195", "F -2.780 -1.289 -0.665", "N -1.969 1.639 -2.243", "O -0.352 4.058 -1.891", "O 1.233 0.325 -3.261", "O 1.842 2.984 -3.146", "H 2.805 -1.752 3.707", "H 2.097 -3.849 2.776", "H -0.431 -2.622 5.025", "H -2.184 0.518 4.160", "H 0.143 1.125 4.329", "H -1.577 1.752 0.779", "H 1.831 1.516 -0.506", "H 2.267 1.393 1.850", "H 3.456 -1.810 0.116", "H 0.334 -4.007 -0.262", "H 0.499 -2.470 -2.096", "H -1.984 -4.248 1.941", "H -3.351 -2.456 2.804", "H -2.829 1.629 -1.689", "H -1.509 2.563 -2.151", "H -2.208 1.475 -3.225", "H -1.188 0.772 -1.845", "H 0.450 3.728 -2.367", "H -0.625 4.848 -2.380", "H 1.993 -0.225 -3.014", "H 0.564 0.169 -2.532", "H 1.936 3.284 -4.063", "H 1.652 2.013 -3.211"], "the products' complex": ["Si -0.269 -1.805 -3.985", "Si 0.302 -2.852 -1.965", "Si 2.155 -1.749 -1.042", "Si 1.204 0.337 -0.539", "Si 1.098 1.460 -2.604", "Si -0.774 0.457 -3.602", "Si -2.390 0.605 -1.891", "Si -1.107 0.149 0.044", "H -2.028 2.330 3.651", "Si -1.249 -2.290 -0.290", "F -1.055 1.971 0.406", "N 1.836 0.864 3.417", "O 0.456 3.053 2.326", "O 0.036 -1.277 3.332", "O -1.720 -0.048 1.632", "H -1.455 -2.483 -4.587", "H 0.840 -1.919 -4.977", "H 0.544 -4.308 -2.199", "H 3.340 -1.641 -1.941", "H 2.600 -2.466 0.189", "H 2.026 1.117 0.432", "H 2.332 1.332 -3.431", "H 0.847 2.917 -2.407", "H -1.191 1.110 -4.878", "H -3.478 -0.386 -2.136", "H -3.021 1.957 -1.945", "H -2.600 -2.844 -0.634", "H -0.811 -3.093 0.903", "H 1.341 1.698 3.013", "H -2.603 1.884 3.874", "H 1.070 3.666 1.894", "H 2.106 1.057 4.387", "H 2.681 0.673 2.869", "H -0.098 2.689 1.595", "H 0.360 -2.076 2.888", "H -0.647 -0.907 2.720", "H 1.203 0.025 3.387", "H -1.883 0.791 2.092"], "saddle 3": ["Si 1.884 2.735 -1.928", "Si 0.681 2.825 0.094", "Si -1.609 3.022 -0.381", "Si -2.007 1.024 -1.556", "Si -1.170 1.374 -3.728", "Si 1.115 1.008 -3.330", "Si 0.961 -1.046 -2.187", "Si -0.590 -0.503 -0.436", "H -1.912 -0.085 0.916", "Si 0.833 0.672 1.022", "F -1.094 -2.056 -0.062", "N -2.504 -1.212 2.893", "O 0.600 -3.473 1.762", "O 0.136 -2.055 4.061", "O 3.107 -2.731 0.831", "H 3.327 2.526 -1.614", "H 1.772 4.037 -2.646", "H 1.220 3.912 0.962", "H -1.925 4.224 -1.202", "H -2.401 3.109 0.877", "H -3.433 0.596 -1.516", "H -1.488 2.729 -4.258", "H -1.691 0.368 -4.696", "H 1.942 0.973 -4.571", "H 2.306 -1.525 -1.744", "H 0.465 -2.052 -3.176", "H 0.394 0.632 2.443", "H 2.241 0.185 0.966", "H -1.644 -1.500 3.384", "H -2.172 -0.563 1.748", "H -3.058 -2.043 2.672", "H -3.057 -0.606 3.504", "H 1.489 -3.224 1.415", "H -0.028 -3.104 1.117", "H 0.639 -1.230 3.987", "H 0.354 -2.556 3.234", "H 3.007 -2.509 -0.109", "H 3.313 -1.881 1.251"]}, "run_times": ["search by a learned potential (OrbMol-v2) plus a model of solvation (38 atoms): 982 s on 32 vCPUs (AMD EPYC).", "convergence of saddles, with the descents to their ends, by B3LYP-D4 in C-PCM water, in PySCF, 9 runs (38 atoms): 1,113 to 5,006 s each on 16 vCPUs (AMD EPYC, Intel Xeon).", "relaxation of the lowest candidates by B3LYP-D4 in C-PCM water, in PySCF, 5 runs (23 to 38 atoms): 46 to 1,547 s each on 16 vCPUs (AMD EPYC, Intel Xeon).", "vibrations by B3LYP-D4 in C-PCM water, in PySCF, 16 runs (23 to 38 atoms): 396 to 2,172 s each on 32 vCPUs (AMD EPYC, Intel Xeon).", "def2-TZVPD single points in PySCF, in four functionals in SMD water, and in ωB97M-V also in C-PCM and a vacuum, 9 runs (38 atoms): 1,326 to 2,109 s each on 8 vCPUs (AMD EPYC, Intel Xeon).", "search by a learned potential (OrbMol-v2) plus a model of solvation, 3 runs (15 to 23 atoms): 33 to 397 s each on 16 vCPUs (AMD EPYC).", "relaxation of the lowest candidates by B3LYP-D4 in C-PCM water, in PySCF, 3 runs (2 to 15 atoms): 12 to 152 s each on 4 vCPUs (AMD EPYC).", "vibrations by B3LYP-D4 in C-PCM water, in PySCF, 3 runs (2 to 15 atoms): 4 to 250 s each on 4 vCPUs (AMD EPYC).", "search by a learned potential (OrbMol-v2) plus a model of solvation, 2 runs (2 atoms): 11 to 13 s each on 4 vCPUs (AMD EPYC).", "def2-TZVPD single points in PySCF, in four functionals in SMD water, and in ωB97M-V also in C-PCM and a vacuum, 5 runs (2 to 23 atoms): 5 to 655 s each on 4 vCPUs (AMD EPYC, Intel Xeon)."]}